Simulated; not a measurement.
{"formula": "CmMoO4Cl", "space_group": "Pc", "property": "relaxed structure and formation energy", "method": {"name": "r²SCAN", "program": "dft", "known_error": "On compounds of Pa to Cm in our tests, with or without rVV10, it missed over 50 measured formation enthalpies by 0.07 to 0.08 eV per atom and 147 volumes by 2.2% on average."}, "notes": ["DFT took every step of the relaxation. No distortion of lower symmetry was looked for, except any that an order of spins or orbitals brings, so the crystal may be unstable against one.", "The values with spin–orbit coupling rest on a further run, with no atom moved and the spins started along c. All the others leave it out. With Pa to Cm we haven't tested the coupling's effect on the formation energy against measurement, and it can differ much between functionals and between programs.", "The hull is built from a list of measured and predicted phases of these elements, in the same method. Most of those were relaxed by a learned potential and then loosely by DFT, which in a few left the potential's cell as it was.", "In our tests the cohesive energies of 22 transition metals missed by 0.4 eV per atom on average, and a compound carries its elements' errors in proportion.", "In our tests the cohesive energies of Th to Cm missed by up to 1 eV per atom.", "The density takes Cm's mass number as 247.", "A label such as Cm1 counts that element's sites, in the structure's order.", "Nearly all the compounds of Cm from which the hull is built are copies of like elements' compounds, so a missing competing phase is likelier than usual.", "Curium has no stable isotope, so this crystal is radioactive.", "The gap in r²SCAN is typically 20 to 30% too narrow, by our tests.", "With spin–orbit coupling a gap in r²SCAN is usually too narrow, so it needn't be nearer the real one than the gap without.", "r²SCAN can choose the wrong magnetic order, or give one to a crystal that really has none."], "values": {"formation_energy_eV_per_atom": -2.649, "energy_above_hull_meV_per_atom": 0, "cohesive_energy_eV_per_atom": 5.8, "band_gap_eV": 2.84, "gap_is_direct": true, "least_direct_gap_eV": 2.84, "density_g_per_cm3": 6.83, "volume_Å3_per_atom": 15.37, "magnetic_order": "antiferromagnetic", "kind_of_order_is_decided_in_this_method": true, "net_moment_μB_per_formula_unit": 0.0, "formation_energy_with_spin_orbit_eV_per_atom": -2.635, "band_gap_with_spin_orbit_eV": 2.63, "dimensions_of_bonding": 3, "is_polar": true, "nearest_neighbours_Å": {"Mo–O": 1.74, "Cm–O": 2.42, "Cm–Cl": 2.91}, "neighbours": {"Cm1 and Cm2": "6 O at 2.42 to 2.56 Å and 3 Cl at 2.91 to 3.08 Å", "Mo1 and Mo2": "5 O (4 at 1.74 to 1.81 and 1 at 2.22 Å) [MoO₅ trigonal bipyramid]", "O1, O2, O7 and O8": "1 Mo at 1.80 to 1.81 Å and 2 Cm at 2.42 to 2.56 Å", "O3 and O6": "2 Mo (1 at 1.78 and 1 at 2.22 Å) (153 to 154° apart) and 1 Cm at 2.49 Å", "O4 and O5": "1 Mo at 1.74 Å and 1 Cm at 2.43 Å", "Cl1 and Cl2": "3 Cm at 2.91 to 3.08 Å"}, "shortest_distances_of_other_pairs_Å": {"Cm–Mo": 3.38, "Mo–Mo": 3.9, "Cm–Cm": 3.95}, "lowest_mixture_of_other_formulas": [{"formula": "Cm2Mo3O12", "space_group": "C2/c", "share_of_atoms": 0.809, "formation_energy_eV_per_atom": -2.65, "structure_is_by_analogy": true}, {"formula": "CmCl3", "space_group": "P6_3/m", "share_of_atoms": 0.191, "formation_energy_eV_per_atom": -2.553}], "energy_above_that_mixture_meV_per_atom": -17}, "structure": {"cell": {"a": 9.47, "b": 5.832, "c": 7.791, "beta": 90.13}, "sites": [["Cm", "2a", 0, 0.0547, 0], ["Cm", "2a", 0.4191, 0.4447, 0.2486], ["Mo", "2a", 0.5651, 0.0031, 0.0294], ["Mo", "2a", 0.854, 0.4935, 0.7787], ["O", "2a", 0.4741, 0.2705, 0.5283], ["O", "2a", 0.4801, 0.2629, 0.9587], ["O", "2a", 0.5505, 0.0742, 0.2512], ["O", "2a", 0.6723, 0.4939, 0.7426], ["O", "2a", 0.7468, 0.0131, 0.4966], ["O", "2a", 0.8677, 0.4245, 0.001], ["O", "2a", 0.9389, 0.2289, 0.279], ["O", "2a", 0.9456, 0.238, 0.71], ["Cl", "2a", 0.1909, 0.4814, 0.9934], ["Cl", "2a", 0.2282, 0.0167, 0.2486]], "relaxed_in": "r²SCAN", "before_relaxation": {"source": "a guess, made by putting other elements into another crystal's structure, with its cell estimated from like compounds, by learned potentials and a fit to DFT's volumes", "space_group": "Pc", "cell": {"a": 9.554, "b": 5.796, "c": 7.949, "beta": 90.02}, "sites": [["Cm", "2a", 0, 0.0481, 0], ["Cm", "2a", 0.4174, 0.4499, 0.2496], ["Mo", "2a", 0.5669, 0.0008, 0.0329], ["Mo", "2a", 0.8509, 0.4947, 0.7819], ["O", "2a", 0.4727, 0.2701, 0.524], ["O", "2a", 0.4804, 0.2625, 0.9674], ["O", "2a", 0.5541, 0.0637, 0.251], ["O", "2a", 0.6712, 0.4927, 0.7435], ["O", "2a", 0.7466, 0.0189, 0.4978], ["O", "2a", 0.8625, 0.4343, 0], ["O", "2a", 0.9395, 0.2303, 0.2733], ["O", "2a", 0.9445, 0.2391, 0.7185], ["Cl", "2a", 0.1854, 0.488, 0.9966], ["Cl", "2a", 0.2321, 0.0101, 0.2478]]}}, "notes_on_the_results": {"notes": ["Through its 6 O and 3 Cl, each Cm shares faces with 2 Cm, edges with 1 Cm and 2 Mo, and corners with 2 Cm and 3 Mo. Through its 5 O, each Mo shares edges with 2 Cm, and corners with 3 Cm and 2 Mo (Mo–O–Mo 153 to 154°).", "The formation energy is relative to antiferromagnetic distorted double hcp Cm, bcc Mo, O₂ molecules and Cl₂ molecules.", "Another structure of this formula, one built by analogy with a form of SmMoO₄Cl, in space group C2/m, lies 4 meV per atom below the crystal, which counts as a tie, and its volume is about 20% larger.", "The relaxed crystal is itself among the listed phases, one built by analogy with a form of CeMoO₄Cl.", "The band gap is direct, at Γ."]}, "run_times": {"relaxation_and_ground_state": ["r²SCAN single point, 22 runs (spin-polarised): from 24 s (56 atoms, 12 k-points, light settings) to 3.6 min (28 atoms, 90 k-points) on 16 vCPUs, summing to 25 min.", "r²SCAN relaxation (28 atoms, 24 k-points, spin-polarised, 12 steps): 6.8 min on 16 vCPUs (Intel Xeon).", "r²SCAN single point with band energies, 3 runs (28 atoms, spin-polarised): from 64 s (90 k-points, bands at 7 k-points) to 6.0 min (90 k-points, bands at 106 k-points) on 16 vCPUs, summing to 8.2 min.", "r²SCAN+SOC single point with band energies, 2 runs (28 atoms, 18 k-points): 10 min (bands at 13 k-points) and 3.0 h (with a search for the band edges over many further k-points) on 16 vCPUs (Intel Xeon).", "Together these used 61 vCPU-hours."]}}